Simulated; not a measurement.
{"formula": "Sr2AgZn3", "space_group": "Cm", "property": "optical response and colour of a metal", "method": {"name": "r²SCAN", "program": "dft", "known_error": "In our tests on 21 metals, its reflectance near 633 nm missed the measured one by 4 percentage points in the median, but by 19 to 28 in copper, TiN and AuAl₂, and in an earlier test by 38 in VN."}, "notes": ["The spectrum is that of independent particles, without local fields or spin–orbit coupling. The free electrons' damping isn't calculated, but taken as 0.1 eV. The transitions between bands are smeared by 0.1 eV, and their lifetimes, which would smooth peaks and dips, are left out.", "A reflectance is a flat surface's at normal incidence, and the colour is that of its mirror reflection in daylight. They and ε are means over polarisations. The film is free-standing and has that mean ε, and the sunlight is AM1.5G. The sphere is far smaller than the wavelength, and a value for a range is a mean over photon energy. The dip is the lowest clear local minimum from 390 to 750 nm, and its place is only rough.", "The lowest plasmon is taken as the first energy at which ε₁ rises through zero with an ε₂ under 2, or under 5 if that zero is sharp. The strongest peak of energy loss can lie far higher. Over 8 eV ε₁ often grazes zero, so the plasmon can be many eV wide, and another zero could have counted. Its energy hasn't been tested against measurement."], "values": {"unscreened_plasma_energy_of_free_electrons_eV": 3.58, "least_unscreened_plasma_energy_over_polarisations_eV": 3.18, "polarisation_of_plasmon_and_onset": "in the direction in which the crystal conducts best", "lowest_plasmon_eV": 10.47, "interband_onset_eV": null, "reflectance_percent": {"450 nm": 63, "550 nm": 62, "633 nm": 63, "650 nm": 63}, "permittivity_at_633_nm": {"ε1": -8.4, "ε2": 17}, "dip_in_reflectance": {"wavelength_nm": 700, "reflectance_percent": 60}, "interband_ε2": {"0.5 eV": 93, "0.75 eV": 53, "1 eV": 35, "1.25 eV": 25, "1.5 eV": 20, "2 eV": 16, "3 eV": 7.2, "5 eV": 3.2}, "plasmonic_quality_−ε1/ε2_at_633_nm": 0.51, "colour_CIELAB": {"L*": 83, "a*": 0, "b*": 0, "C*": 0}, "sunlight_absorbed_by_an_opaque_piece_percent": 34, "daylight_through_a_10_nm_film_percent": 28, "width_of_hyperbolic_range_eV": 0.0, "absorption_of_a_small_sphere_in_water_um2_per_um3": {"400 to 700 nm": 22, "700 to 1350 nm": 5.6}, "mean_interband_ε2_from_800_to_2500_nm": 41}, "structure": {"cell": {"a": 10.915, "b": 4.782, "c": 7.716, "beta": 134.72}, "sites": [["Sr", "2a", 0, 0, 0], ["Sr", "2a", 0.106, 0, 0.609], ["Ag", "2a", 0.3917, 0, 0.5787], ["Zn", "2a", 0.389, 0, 0.2057], ["Zn", "2a", 0.7104, 0, 0.3923], ["Zn", "2a", 0.725, 0, 0.0541]], "relaxed_in": "r²SCAN", "starting_structure": "a calculated one from the Open Quantum Materials Database"}, "ground_state": {"method": "r²SCAN", "program": "dft", "energy_above_hull_meV_per_atom": 12, "magnetic_order": "none"}, "notes_on_the_results": {"notes": ["The free electrons' plasma energy is 3.58 eV (4.1 along b, 3.3 at 15° from a and 3.2 at 30° from c). The plasmon is given for light polarised in the direction in which the crystal conducts best. With the transitions between bands, the lowest plasmon lies at 10.47 eV, where that polarisation's ε₁ rises through zero and ε₂, with the free electrons' part, is 0.78.", "For light polarised in the direction in which the crystal conducts best, the ε₂ of the transitions between bands is already over 1 at 0.3 eV, the lowest energy that is looked at, so no onset is given. A clear window, in which it stays under 1 just above the plasmon, is looked for only where the plasmon lies under 5 eV.", "At 633 nm, by axis, ε is −12 + 13i along b, −8.7 + 18i at 7° from a and −4.3 + 19i nearly perpendicular to the ab plane. Depending on the polarisation, the reflectance runs from 58 to 70%, a contrast of 12 points.", "Between 0.5 and 5 eV, a small sphere of it in water absorbs with its most prominent peak at 4.52 eV, where its cross-section for each volume is 129 μm² per μm³ and ε is −2.6 + 2.2i for the polarisation that absorbs most. The sphere's plasmon needs ε₁ near −3.5 and a small ε₂."]}, "run_times": {"this_property": ["r²SCAN single point with independent-particle optics (6 atoms, 384 k-points, 96-point k-mesh for the optics, 89 bands, k·p interpolation between the k-points): 90 s on 4 vCPUs (AMD EPYC)."]}}